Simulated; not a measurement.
{"formula": "ErBiW2O9", "space_group": "Pnma", "property": "relaxed structure and ground state", "method": {"name": "BEEF-vdW", "program": "VASP 6.6.1", "in_general": "The crystal is relaxed with density functional theory in VASP, a plane-wave PAW code, using BEEF-vdW, a nonlocal van der Waals functional that was trained on molecules, solids and surfaces, with spin. DFT starts from a learned potential's guess (PET-MAD or PET-OMat) where that lies near the starting structure, and from the starting structure too where the guess goes far. A few collinear magnetic orders are tried wherever a moment survives, and the relaxation keeps the starting symmetry unless such an order lowers it. All this is at 0 K, for perfectly ordered crystals, without zero-point energy, spin–orbit coupling or a Hubbard U. VASP gives the energies, forces and stresses, and our own optimiser moves the atoms and the cell, with the stress corrected for the finite cutoff.", "caveats": ["Holding 4f in the core can leave false steps in formation energy against La and Lu, which keep it in the valence. We haven't measured them in BEEF-vdW. A frozen 4f shell overstates the lanthanides' contraction. In our r²SCAN tests against measured cells, insulators' volumes were typically 2% too large with Pr or Nd and 1 to 2% too small with Dy to Tm, against 0.5% too large with Y, La or Lu.", "Spin–orbit coupling, which is left out, may narrow this gap. In our tests on 266 insulators with bismuth, pooled over methods from PBE and r²SCAN to hybrids and G₀W₀, it took 0.45 eV off the gap in the median, and up to 1.7.", "Our PAW files hold the 4f electrons of Er in the core, as those of a trivalent ion, so its 4f moments and levels are left out unless a method treats that shell by name."]}, "notes": ["Er is calculated as trivalent, with its 4f electrons held in the core, so their moment and levels are left out.", "Holding 4f in the core can leave false steps in formation energy against La and Lu, which keep it in the valence. We haven't measured them in BEEF-vdW. A frozen 4f shell overstates the lanthanides' contraction. In our r²SCAN tests against measured cells, insulators' volumes were typically 2% too large with Pr or Nd and 1 to 2% too small with Dy to Tm, against 0.5% too large with Y, La or Lu."], "structure": {"cell": {"a": 32.383, "b": 5.707, "c": 3.997}, "sites": [["Er", "4c", 0.1681, 0.25, 0.2385], ["Bi", "4c", 0.0268, 0.25, 0.7826], ["W", "4c", 0.2933, 0.25, 0.2997], ["W", "4c", 0.4192, 0.25, 0.7929], ["O", "4c", 0.2388, 0.25, 0.2302], ["O", "4c", 0.2969, 0.25, 0.7462], ["O", "4c", 0.4251, 0.25, 0.2415], ["O", "8d", 0.03, 0.5215, 0.2377], ["O", "8d", 0.1146, 0.5029, 0.2377], ["O", "8d", 0.1794, 0.0268, 0.7329]], "relaxed_in": "BEEF-vdW", "starting_structure": "a calculated one from the Materials Project", "before_relaxation": {"space_group": "Pnma", "cell": {"a": 32.713, "b": 5.749, "c": 3.916}, "sites": [["Er", "4c", 0.1672, 0.25, 0.2399], ["Bi", "4c", 0.0267, 0.25, 0.7732], ["W", "4c", 0.2934, 0.25, 0.2684], ["W", "4c", 0.42, 0.25, 0.7629], ["O", "4c", 0.2382, 0.25, 0.2359], ["O", "4c", 0.2977, 0.25, 0.7479], ["O", "4c", 0.4267, 0.25, 0.2486], ["O", "8d", 0.0294, 0.5198, 0.2442], ["O", "8d", 0.1143, 0.5002, 0.2429], ["O", "8d", 0.1787, 0.0309, 0.7379]]}}, "values": {"volume_Å3_per_atom": 14.21, "density_g_per_cm3": 7.98, "formation_energy_eV_per_atom": -2.346, "band_gap_eV": 3.02, "least_direct_gap_eV": 3.2, "magnetic_order_without_4f_moments": "none"}, "notes_on_the_results": {"notes": ["Relaxed ErBiW₂O₉: space group Pnma, 52 atoms in the primitive cell, 14.21 Å³ per atom, 7.98 g/cm³", "Neighbours: Er has 7 O at 2.26 to 2.42 Å [2 more O at 3.07 Å]. Bi has 6 O (2 at 2.26, 2 at 2.39 and 2 at 2.68 Å). W1 has 5 O (2 at 1.79, 2 at 1.83 and 1 at 2.22 Å) [WO₅ trigonal bipyramid]. W2 has 6 O (3 at 1.80, 2 at 2.11 and 1 at 2.21 Å) [WO₆ octahedron, uneven bonds, angles 76 to 103°]. O1 and O5 have 1 W at 1.79 to 1.80 Å and 1 Er at 2.26 to 2.29 Å. O2 and O3 have 2 W (1 at 1.79 to 1.80 and 1 at 2.21 to 2.22 Å) (169 to 173° apart). O4 has 1 W at 2.11 Å and 3 Bi (1 at 2.26, 1 at 2.39 and 1 at 2.68 Å). O6 has 1 W at 1.83 Å and 2 Er at 2.38 and 2.42 Å. The shortest Bi–W distance is 3.50 Å, Er–W 3.57 Å, Bi–Bi 3.77 Å, Er–Er 4.00 Å and W–W 4.00 Å.", "Formation energy: −2.346 eV per atom, from hcp Er (space group P6_3/mmc), rhombohedral Bi (space group R-3m), bcc W (space group Im-3m) and O₂ molecules.", "Magnetism: no moments survive from a start with parallel spins. Er's 4f moment is left out, since its 4f electrons are held in the core.", "Band gap (BEEF-vdW): 3.02 eV, indirect, from a point near k = (0, 0.42, 0.5) to Γ. The least direct gap is 3.20 eV, at a point near k = (0, 0, 0.43). Spin–orbit coupling, which is left out, may narrow this gap. In our tests on 266 insulators with bismuth, pooled over methods from PBE and r²SCAN to hybrids and G₀W₀, it took 0.45 eV off the gap in the median, and up to 1.7. Here k is in the reciprocal axes of the conventional cell."]}, "run_times": {"this_calculation": ["The learned potential PET-OMat, first guess at the structure, which DFT may not use (52 atoms): 13 s on 4 vCPUs (AMD EPYC).", "VASP, BEEF-vdW single point, 2 runs (52 atoms): 18 min (18 k-points, spin-polarised, light settings) and 76 min (36 k-points) on 32 vCPUs (AMD EPYC).", "The learned potential PET-OMat, finite-difference Hessian to precondition DFT's relaxation (52 atoms): 21 s on 4 vCPUs (AMD EPYC).", "VASP, BEEF-vdW relaxation (52 atoms, 18 k-points, 10 steps): 84 min on 32 vCPUs (AMD EPYC).", "VASP, BEEF-vdW single point with band energies (52 atoms, 20 k-points, bands at 119 k-points): 2.1 h on 32 vCPUs (AMD EPYC).", "Together these used 162 vCPU-hours."]}}